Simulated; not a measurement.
{"formula": "Ni2Si", "space_group": "Pnma", "property": "dilute substitutional solute", "of": {"solute": "Al"}, "method": {"name": "r²SCAN supercell, relaxed in a fixed cell and corrected for its strain", "program": "dft", "known_error": "In pure non-magnetic metals, plain r²SCAN missed 22 measured heats of solution by 0.13 eV on average and up to 0.5, 32 changes of volume by 0.6 Å³ and up to 3.8, with transition metals' the worst, and 18 bindings with a vacancy by 0.07 eV and up to 0.2, and all three heats at saturation were 0.3 to 0.7 eV too high; no compound was checked."}, "notes": ["One atom of Al took the place of one of Si or Ni in a supercell of 72 atoms that repeats every 9.3 Å, and the atoms were relaxed in the fixed cell. Each of three unlike sites was calculated.", "No site between the atoms was calculated. Each relaxation kept its starting symmetry, so a lower form with less would have been missed. Zero-point motion and the entropy of vibrations are left out.", "An element's sites are numbered in the order in which the structure lists them."], "values": {"replaces": "Si", "heat_of_solution_from_its_element_eV": -1.32, "chemical_potential_of_the_replaced_atom_for_that_heat_from_its_element_eV": -1.27, "heat_of_solution_at_saturation_eV": -0.07, "change_of_volume_Å3_per_solute_atom": 1.5}, "structure": {"cell": {"a": 4.935, "b": 3.698, "c": 7.006}, "sites": [["Ni", "4c", 0.042, 0.25, 0.2058], ["Ni", "4c", 0.1707, 0.25, 0.56], ["Si", "4c", 0.2102, 0.25, 0.8857]], "relaxed_in": "r²SCAN", "starting_structure": "a measured one from the Crystallography Open Database"}, "ground_state": {"method": "r²SCAN", "program": "dft", "energy_above_hull_meV_per_atom": 0, "magnetic_order": "none"}, "notes_on_the_results": {"notes": ["Its heat of solution on Si is −1.32 eV, counted from fcc Al (space group Fm-3m), so dissolving it gives off heat. That is for the growth of the host that favours the solute most, with a chemical potential, counted from the element at 0 K, of −1.27 eV for Si, in equilibrium with solid Ni₃Si from the Materials Project. It would be 0.11 eV on Ni1 and 0.47 eV on Ni2, in the growth that favours each. At saturation the heat on Si is −0.07 eV, with chemical potentials, counted from the elements at 0 K, of −1.13 eV for Al and −1.15 eV for Si, in equilibrium with solid Ni₄AlSi (structure by analogy). With little or no cost even then, it may dissolve far beyond the dilute limit, or form a compound that isn't listed.", "Relaxing moves the nearest atoms: 10 Ni by 0.05 Å outwards on average. By the cell's stress and the host's bulk modulus, each atom of Al would swell the crystal by 1.5 Å³, or 14% of a mean atom's volume. No moment was put on the solute."]}, "run_times": {"this_property": ["Choice of a supercell: 2 s on 16 vCPUs (Intel Xeon).", "r²SCAN single point, 9 runs: from 42 s (12 atoms, 1,152 k-points) to 7.6 min (72 atoms, 192 k-points) on 16 vCPUs, summing to 31 min.", "r²SCAN relaxation in a fixed cell, 6 runs (72 atoms, 24 k-points): from 81 s (4 steps) to 2.0 min (5 steps) on 16 vCPUs (AMD EPYC), summing to 10 min.", "Together these used 11 vCPU-hours.", "Its runs, timed or not, include those on the perfect crystal, but not any shared ones behind its elements' energies and its competing phases."]}}